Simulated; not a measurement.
{"formula": "NaSr2AcF8", "space_group": "Pmmm", "property": "effective masses", "method": {"name": "r²SCAN without spin–orbit coupling or phonons, as the bare bands' conductivity masses, averaged over each edge's carriers at 300 K", "program": "The DFT code and BoltzTraP2 26.3.1"}, "notes": ["A carrier's mass is the harmonic mean over directions.", "The distance to the next band is the least at one k-point, among the states within 0.1 eV of the edge.", "Values are capped at 50 mₑ. A heavier mass is only rough, and the interpolation's noise can make it far too light.", "Coordinates of k are in the reciprocal axes of the conventional cell.", "The remaining notes are on the crystal's structure and ground state.", "The gap of a halide in r²SCAN is typically 25 to 35% too narrow, by our tests."], "caution": "Some of these results are doubtful; see the notes after them.", "values": {"electron_mass_mₑ": 0.53, "electron_masses_by_direction_mₑ": {"along a": 0.5, "along b": 0.54, "along c": 0.56}, "electron_density_of_states_mass_mₑ": 0.53, "effective_density_of_conduction_states_at_300_K_per_cm3": 9.6e+18, "conduction_bottom_at": "Γ", "distance_to_the_next_conduction_band_eV": 0.88, "hole_mass_mₑ": 4.1, "hole_masses_by_direction_mₑ": {"along b": 1.4, "along a": "over 50", "along c": "over 50"}, "hole_density_of_states_mass_mₑ": 13, "effective_density_of_valence_states_at_300_K_per_cm3": 1.1e+21, "valence_top_at": "zone-boundary point k = (0.5, 0, 0.5)", "distance_to_the_next_valence_band_eV": 0.23}, "structure": {"cell": {"a": 4.152, "b": 5.796, "c": 8.232}, "sites": [["Na", "1a", 0, 0, 0], ["Sr", "2t", 0.5, 0.5, 0.2286], ["Ac", "1c", 0, 0, 0.5], ["F", "2o", 0.5, 0.2492, 0], ["F", "2p", 0.5, 0.249, 0.5], ["F", "4u", 0, 0.2555, 0.2611]], "relaxed_in": "r²SCAN", "starting_structure": "a calculated one from the Alexandria database"}, "ground_state": {"method": "r²SCAN", "program": "dft", "energy_above_hull_meV_per_atom": 70, "magnetic_order": "none"}, "notes_on_the_results": {"notes": ["Holes, whose edge lies at the zone-boundary point k = (0.5, 0, 0.5): 1.37 mₑ along b, 320 along a and 680 along c, with a harmonic mean of 4.08. Their density-of-states mass, with all bands and valleys, is 12.6 mₑ. At the edge's own wavevector, the next band lies 0.41 eV lower. Among the states within 0.1 eV of the edge, that vertical distance falls to about 0.23 eV."], "on_the_method": {"known_error": "We have no test on bands as narrow as its holes', whose masses depend strongly on the functional, and whose real carriers often hop as small polarons, while in our tests the electrons' masses of 12 semiconductors were 8% off HSE06's."}}, "run_times": {"this_property": ["r²SCAN single point with band energies (12 atoms, 48 k-points, bands at 60 k-points): 20 s on 4 vCPUs (Intel Xeon).", "r²SCAN single point with band energies, 4 runs (12 atoms, 48 k-points): from 19 s to 29 s (both of those: bands at 320 k-points) on 16 vCPUs (Intel Xeon), summing to 91 s.", "BoltzTraP2, band interpolation and Boltzmann transport (12 atoms, 4 bands, 505 irreducible k-points): 4 s on 4 vCPUs (Intel Xeon).", "Together these used 26 vCPU-minutes."]}}